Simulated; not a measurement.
{"formula": "La2N2Se", "space_group": "C2/c", "property": "Seebeck coefficient against doping and temperature", "of": {"carriers": "electrons"}, "method": {"name": "Boltzmann equation at a constant relaxation time, on r²SCAN's bands with spin–orbit coupling", "program": "The DFT code and BoltzTraP2 26.3.1", "known_error": "In our tests on 18 doped crystals with gaps under 1 eV in r²SCAN, it missed 76 measured coefficients by 24 μV/K in the median, and nine in ten by under 100."}, "notes": ["BoltzTraP2 interpolated the bands from 498 k-points that symmetry leaves distinct, and misses further points near the edges by about 3 meV.", "Each mass is that of one parabolic band with as many electrons and the same conductivity or Seebeck coefficient. Those are of the electrons alone, and count the undoped crystal's own among them.", "The values without an axis are for grains of all orientations side by side. In so low a symmetry the axes are the conductivity's principal ones, which are found anew at each doping and temperature.", "While one sign of carrier conducts, the coefficient depends on how the relaxation time changes with energy, and not on its length. The second set of values has scattering in proportion to the density of states, which in doped crystals missed measurements by more, nearly always falling short, and sometimes had the wrong sign.", "Doping only moves the Fermi level in the static crystal's bands, which is crude at 10²¹ per cm³. Phonon drag and polarons are left out, and whether the crystal can be so doped or so heated isn't calculated."], "caution": "Some of these results are doubtful; see the notes after them.", "structure": {"cell": {"a": 14.236, "b": 4.257, "c": 6.76, "beta": 100.94}, "sites": [["La", "8f", 0.1474, 0.2162, 0.148], ["N", "8f", 0.2226, 0.3677, 0.5305], ["Se", "4e", 0, 0.7237, 0.25]], "relaxed_in": "r²SCAN", "starting_structure": "a calculated one from the Alexandria database"}, "values": {"net_doping_per_cm3": [1e+18, 1e+19, 1e+20, 1e+21], "seebeck_coefficient_microvolt_per_K": {"300 K": [-427, -242, -145, -89], "600 K": [-634, -442, -272, -137], "900 K": [-149, -502, -341, -168]}, "seebeck_coefficient_with_scattering_by_density_of_states_microvolt_per_K": {"300 K": [-347, -160, -5, -21], "600 K": [-474, -279, -101, -20], "900 K": [-320, -361, -181, -48]}, "seebeck_coefficient_by_axis_microvolt_per_K": {"best conducting": {"300 K": [-433, -250, -158, -84], "600 K": [-643, -449, -276, -131], "900 K": [206, -523, -338, -161]}, "second": {"300 K": [-423, -239, -141, -95], "600 K": [-633, -445, -277, -148], "900 K": [-507, -461, -349, -178]}, "third": {"300 K": [-419, -232, -121, -92], "600 K": [-614, -421, -255, -139], "900 K": [-453, -512, -334, -171]}}, "conductivity_over_relaxation_time_1e18_per_ohm_m_s": {"300 K": [0.053, 0.51, 4.0, 27], "600 K": [0.035, 0.34, 3.1, 24], "900 K": [0.078, 0.26, 2.5, 21]}, "conductivity_over_relaxation_time_by_axis_1e18_per_ohm_m_s": {"best conducting": {"300 K": [0.072, 0.7, 5.9, 43], "600 K": [0.051, 0.51, 4.7, 37], "900 K": [0.11, 0.39, 3.7, 31]}, "second": {"300 K": [0.046, 0.45, 3.4, 23], "600 K": [0.03, 0.29, 2.7, 21], "900 K": [0.083, 0.24, 2.2, 19]}, "third": {"300 K": [0.04, 0.38, 2.7, 14], "600 K": [0.023, 0.22, 1.9, 14], "900 K": [0.036, 0.16, 1.5, 12]}}, "undoped_seebeck_coefficient_microvolt_per_K": {"600 K": 21, "900 K": 74}, "undoped_seebeck_coefficient_with_scattering_by_density_of_states_microvolt_per_K": {"600 K": -530, "900 K": -202}, "undoped_seebeck_coefficient_by_axis_microvolt_per_K": {"best conducting": {"600 K": 476, "900 K": 393}, "second": {"600 K": -522, "900 K": -381}, "third": {"600 K": -496, "900 K": -358}}, "undoped_conductivity_over_relaxation_time_1e18_per_ohm_m_s": {"600 K": 0.0023, "900 K": 0.075}, "undoped_conductivity_over_relaxation_time_by_axis_1e18_per_ohm_m_s": {"best conducting": {"600 K": 0.0037, "900 K": 0.13}, "second": {"600 K": 0.0022, "900 K": 0.065}, "third": {"600 K": 0.001, "900 K": 0.029}}, "undoped_carriers_of_each_sign_per_cm3": {"600 K": 3.4e+16, "900 K": 1.3e+18}, "fermi_level_above_the_conduction_band_bottom_eV": {"300 K": [-0.06, 0.01, 0.1, 0.22], "600 K": [-0.21, -0.09, 0.04, 0.2], "900 K": [-0.36, -0.23, -0.05, 0.16]}, "conductivity_mass_in_electron_masses": {"300 K": [0.54, 0.55, 0.71, 1.1], "600 K": [0.82, 0.83, 0.91, 1.2], "900 K": [1.1, 1.1, 1.1, 1.4]}, "seebeck_mass_in_electron_masses": {"300 K": [0.59, 0.64, 1.3, 3.1], "600 K": [1.5, 1.6, 1.9, 2.7], "900 K": [2.1, 2.1, 2.2, 2.4]}, "highest_power_factor_over_relaxation_time_1e10_W_per_m_K2_s": {"300 K": 21, "600 K": 46, "900 K": 58}, "doping_at_that_power_factor_per_cm3": {"300 K": 1e+21, "600 K": 9e+20, "900 K": 1e+21}, "seebeck_coefficient_at_that_power_factor_microvolt_per_K": {"300 K": -90, "600 K": -142, "900 K": -171}, "with_a_coefficient_of_at_least_100_microvolt_per_K": {"highest_power_factor_over_relaxation_time_1e10_W_per_m_K2_s": {"300 K": 21}, "doping_at_that_power_factor_per_cm3": {"300 K": 7e+20}, "seebeck_coefficient_at_that_power_factor_microvolt_per_K": {"300 K": -100}}, "gap_of_these_bands_eV": 0.86}, "ground_state": {"method": "r²SCAN", "program": "dft", "energy_above_hull_meV_per_atom": 0, "magnetic_order": "none"}, "notes_on_the_results": {"notes": ["The undoped crystal's own electrons and holes change the coefficient by 10 μV/K or more up to 10¹⁹ per cm³ at 900 K, and the second set's often at heavier doping and lower temperature too. Those values hang on the gap, and on giving electrons and holes the same relaxation time. r²SCAN usually makes a gap too narrow. HSE06 gives these bands a gap of 1.28 eV.", "The bands have a gap of 0.86 eV, against a gap of 0.86 eV without spin–orbit coupling. r²SCAN puts empty f bands too low and filled ones too high, so these results would be unreliable if the narrow f bands of La lay near a band edge, which this calculation doesn't tell.", "Within 0.3 eV of their bottom, the conduction bands have minima at the zone-boundary point k = (1, 0, 0) (one valley), at a point near k = (0, 0.54, 0) (2 valleys, 0.13 eV higher), at Γ (one valley, 0.19 eV higher) and at the zone-boundary point k = (0.5, 0.5, −0.5) (2 valleys, 0.19 eV higher). Here k is in the reciprocal axes of the conventional cell. Valleys with a barrier of under 15 meV between them count as one.", "The undoped values hang on the gap, and the coefficient above all on the assumption that electrons and holes have the same relaxation time. At 600 and 900 K the two sets disagree even in its sign, so the bands alone don't settle it. At 600 K they hold only for a perfect crystal, since a real one's defects can outnumber so few carriers. At 300 K the gap is too wide for the sums to give them.", "The highest power factor is sought among the dopings of 10¹⁷ to 10²¹ per cm³ that give the coefficient the carriers' own sign, and leave the Fermi level within 0.5 eV of the gap. At 300 K its coefficient is under 100 μV/K in size, so the carriers' own conduction of heat would leave a poor thermoelectric.", "The remaining notes are on the crystal's structure and ground state.", "At its size, the gap in r²SCAN is typically 20 to 40% too narrow, by our tests, and can be under half the real one."]}, "run_times": {"this_property": ["r²SCAN+SOC single point with band energies, 3 runs (10 atoms, 120 k-points): from 22 s (bands at 58 k-points) to 87 s (bands at 202 k-points) on 16 vCPUs, summing to 2.8 min.", "BoltzTraP2, band interpolation and Boltzmann transport (10 atoms, 6 bands, 498 irreducible k-points): 5 s on 4 vCPUs (AMD EPYC).", "BoltzTraP2, band interpolation and search for valleys (10 atoms, 6 bands, 498 irreducible k-points): 4 s on 4 vCPUs (AMD EPYC).", "Together these used 46 vCPU-minutes."]}}